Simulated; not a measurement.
{"formula": "SrS", "space_group": "Fm-3m", "property": "an insulator's quasiparticle gap, as photoemission measures it", "method": {"name": "G₀W₀, starting from the crystal as relaxed in r²SCAN+rVV10", "program": "dft", "settings": {"start": "HSE06"}, "as_run": ["G₀W₀ from HSE06, by the DFT code, on the structure that r²SCAN+rVV10 relaxed in the DFT code, with the screening's full dependence on frequency and without spin–orbit coupling or phonons."], "by_quantity": ["band gap, least direct gap: G₀W₀ from HSE06"], "in_general": "One step of many-body perturbation theory corrects a starting functional's band edges for screened exchange and correlation. Excitons, phonons and spin–orbit coupling, which usually lower absorption edges, are left out. Started from r²SCAN it averaged 0.1 eV above 24 simple solids' measured gaps, and started from HSE06 0.3, scattering by 0.2. From r²SCAN, shallow filled d levels left gaps too narrow, by 1.4 eV in CuCl and 0.5 in ZnO, probably partly because our basis is incomplete. The DFT code calculates the quasiparticle levels. Our own scripts extrapolate them in plane waves and k-points, interpolate the corrections onto the crystal's denser bands, and for heavy atoms may estimate spin–orbit coupling from its effect in r²SCAN."}, "notes": ["G₀W₀ from HSE06, by the DFT code, on the structure that r²SCAN+rVV10 relaxed in the DFT code, with the screening's full dependence on frequency and without spin–orbit coupling or phonons."], "values": {"band_gap_by_G₀W₀_from_HSE06_in_eV": 4.56, "least_direct_gap_by_G₀W₀_from_HSE06_in_eV": 5.11, "excess_of_the_least_direct_gap_over_the_band_gap_by_G₀W₀_from_HSE06_in_eV": 0.54}, "structure": {"cell": {"a": 6.017}, "sites": [["Sr", "4a", 0, 0, 0], ["S", "4b", 0.5, 0.5, 0.5]], "relaxed_in": "r²SCAN+rVV10", "starting_structure": "a measured one from the Crystallography Open Database"}, "notes_on_the_results": {"notes": ["Band gap by G₀W₀: 4.56 eV, indirect, from Γ to X. The least direct gap is 5.11 eV, at X.", "In HSE06, G₀W₀'s two edge states lie 3.44 eV apart. With bare exact exchange in place of HSE06's exchange and correlation they would lie 9.6 eV apart, so screening takes back 5.0 eV. The quasiparticles' weights Z are 0.80 at the top and 0.84 at the bottom.", "Convergence: 128 k-points, with the screening and the empty bands cut off at 100 eV, give an unconverged 4.28 eV. Extrapolating the mesh, from 64 and 128 points, changes that by +0.01 eV. Extrapolating the basis, by runs with harder PAW files and cutoffs of up to 600 eV on a coarser mesh, from r²SCAN, changes it by +0.26 eV. The numerical error is about ±0.06 eV, mostly from the basis.", "Spin–orbit coupling narrows r²SCAN's gap by 0.03 eV."], "on_the_method": {"caveats": ["The numerical error is about ±0.06 eV, mostly from the basis."], "uncertainty_of_the_calculation": {"band gap": "0.06 eV"}}}, "run_times": {"this_calculation": ["G₀W₀@HSE06 quasiparticle energies with their ground state, 2 runs (2 atoms, 132 bands, 100 eV screening cutoff): 15 s (4×4×4 k-mesh) and 35 s (128 k-points) on 4 vCPUs (Intel Xeon).", "G₀W₀@r²SCAN quasiparticle energies with their ground state, 4 runs (2 atoms, 2×2×2 k-mesh): from 2 s (132 bands, 100 eV screening cutoff) to 3.3 min (1,825 bands, 600 eV screening cutoff) on 4 vCPUs (Intel Xeon), summing to 4.8 min.", "r²SCAN single point, 2 runs (2 atoms): 1 s (6×6×6 k-mesh) and 1 s (9×9×9 k-mesh) on 4 vCPUs (Intel Xeon).", "r²SCAN single point with band energies, 2 runs (2 atoms, 6×6×6 k-mesh): 1 s (bands at 46 k-points) and 1 s (bands at 6 k-points) on 4 vCPUs (Intel Xeon).", "r²SCAN+SOC single point with band energies (2 atoms, 6×6×6 k-mesh, with a search for the band edges over many further k-points): 5 s on 4 vCPUs (Intel Xeon).", "Together these used 23 vCPU-minutes."]}}